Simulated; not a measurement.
{"formula": "PbLaInCl6", "space_group": "P-31c", "property": "band gap", "method": {"name": "HSE06, without phonons or spin–orbit coupling, but for the values that name the coupling", "program": "dft", "known_error": "In our tests on ten halides of Tl or Pb, HSE06 without spin–orbit coupling missed the measured gap by 0.3 eV on average, either way."}, "notes": ["The change that spin–orbit coupling makes to the gap is from HSE06 made self-consistent with it.", "In our tests on five halides of Tl or Pb, HSE06's gap with the coupling was 0.4 to 1.0 eV narrower than the measured one."], "values": {"band_gap_eV": 4.32, "gap_type": "direct", "valence_top_at": "Γ", "conduction_bottom_at": "Γ", "least_direct_gap_eV": 4.32, "band_gap_with_spin_orbit_eV": 3.57, "gap_type_with_spin_orbit": "indirect", "least_direct_gap_with_spin_orbit_eV": 3.6}, "structure": {"cell": {"a": 7.476, "c": 12.493}, "sites": [["Pb", "2c", "1/3", "2/3", 0.25], ["La", "2d", "2/3", "1/3", 0.25], ["In", "2b", 0, 0, 0], ["Cl", "12i", 0.0092, 0.3676, 0.6268]], "relaxed_in": "r²SCAN+rVV10", "starting_structure": "a calculated one from the Alexandria database"}, "ground_state": {"method": "r²SCAN+rVV10", "program": "dft", "energy_above_hull_meV_per_atom": 107, "band_gap_eV": 3.47, "band_gap_with_spin_orbit_eV": 3.03, "magnetic_order": "none"}, "run_times": {"this_property": ["HSE06 single point with band energies, 2 runs (18 atoms, 12 k-points): 28 s (bands at 1 k-point) and 63 s (bands at 3 k-points) on 16 vCPUs (Intel Xeon).", "HSE06+SOC single point with band energies (18 atoms, 12 k-points, bands at 1 k-point): 2.0 min on 32 vCPUs (Intel Xeon).", "Together these used 88 vCPU-minutes."]}}